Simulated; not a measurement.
{"formula": "K2PdF6", "space_group": "P-3m1", "property": "quasiparticle band gap", "method": {"name": "G₀W₀ from r²SCAN, without phonons or spin–orbit coupling, but for the values that name the coupling", "program": "dft", "known_error": "In our tests on nine compounds of Fe, Co, Ni, Ru or Pt without moments, whose gaps are under 3 eV, G₀W₀ from r²SCAN missed the measured gap by 0.25 eV on average, and was usually too wide."}, "notes": ["For the gap with spin–orbit coupling, each band edge is moved as the coupling moves it in r²SCAN.", "Excitons absorb light below this gap: in our calculations on halides by 0.1 eV in a network with a narrow gap, as in PbI₂, and by 0.5 to 2.3 eV where the gap is wide or the complexes are separate, as in NaCl, LiF and Cs₂TiBr₆.", "The DFT code gives the quasiparticle levels, and our own scripts extrapolate them in plane waves and k-points and interpolate them onto a denser mesh of k-points.", "Coordinates of k are in the reciprocal axes of the conventional cell."], "caution": "Some of these results are doubtful; see the notes after them.", "structure": {"cell": {"a": 5.709, "c": 4.616}, "sites": [["K", "2d", "1/3", "2/3", 0.2835], ["Pd", "1a", 0, 0, 0], ["F", "6i", 0.1627, 0.8373, 0.7736]], "relaxed_in": "r²SCAN", "starting_structure": "a calculated one from the Materials Project"}, "values": {"band_gap_eV": 6.24, "gap_type": "indirect, but nearly direct", "valence_top_at": "H", "conduction_bottom_at": "L", "least_direct_gap_eV": 6.26, "least_direct_gap_at": "L", "numerical_error_eV": 0.07, "quasiparticle_weight_at_valence_top": 0.77, "quasiparticle_weight_at_conduction_bottom": 0.79, "gap_between_the_same_states_in_r²SCAN_eV": 2.61, "gap_between_the_same_states_with_bare_exchange_eV": 14.6, "band_gap_with_spin_orbit_eV": 6.22, "least_direct_gap_with_spin_orbit_eV": 6.24}, "ground_state": {"method": "r²SCAN", "program": "dft", "energy_above_hull_meV_per_atom": 0, "band_gap_eV": 2.61, "magnetic_order": "none"}, "notes_on_the_results": {"notes": ["Other k-points, in another valley or along a flat band, lie so near an edge in energy that whether the gap is direct is too close to tell. Taken at face value, the valence band is 0.02 eV lower at L than at H, and the conduction band is 0.01 eV higher at a point near k = (0.5, 0, 0.25) than at L.", "In r²SCAN the valence-band top is at L, where G₀W₀'s band is too near its own top to tell which is higher.", "On 48 k-points, with the screening and the empty bands cut off at 100 eV, G₀W₀'s gap is an unconverged 6.07 eV. Extrapolating the mesh, from 18 and 48 points, changes that by −0.01 eV. Extrapolating the basis, by runs with harder PAW files and cutoffs of up to 260 eV on a coarser mesh, and by a remainder that is fitted to higher cutoffs in small cells, changes it by +0.17 eV. The numerical error is about ±0.07 eV, mostly from the basis.", "G₀W₀ more than doubles r²SCAN's gap, so it depends more than usual on that start. In our tests on 14 such crystals, a start from HSE06 gave 0.1 to 1.3 eV more, with a median of 0.45.", "The remaining notes are on the crystal's structure and ground state.", "Learned potentials relaxed some other structures of this formula and put them higher, and DFT didn't calculate them, so one may still be lower."]}, "run_times": {"this_property": ["G₀W₀@r²SCAN quasiparticle energies with their ground state, 6 runs (9 atoms): from 9 s (2×2×2 k-mesh, 335 bands, 100 eV screening cutoff) to 43 s (2×2×2 k-mesh, 1,280 bands, 260 eV screening cutoff) on 4 vCPUs, summing to 1.8 min.", "r²SCAN single point with band energies (9 atoms, 80 k-points, bands at 10 k-points): 5 s on 4 vCPUs (AMD EPYC).", "r²SCAN+SOC single point with band energies (9 atoms, 80 k-points, with a search for the band edges over many further k-points): 7 s on 16 vCPUs (AMD EPYC).", "Together these used 9.3 vCPU-minutes."]}}